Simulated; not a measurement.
{"formula": "MgTe2O5", "space_group": "Pbcn", "property": "point defect", "of": {"defect": "N on O's site", "site": ["O", "4c", 0, 0.4372, 0.25]}, "method": {"name": "HSE06 supercell at one k-point, with the atoms held where r²SCAN left them after a search in PBEsol, and corrected for its size", "program": "VASP 6.6.1, with our DFT code for the band gap and the permittivities, and pydefect 0.10.1 for the correction", "known_error": "Only two deep acceptors' levels were checked, which were 0.06 and 0.13 eV deeper than measured; it binds localised holes less deeply than our study in r²SCAN, by up to 2 eV in the widest gaps."}, "notes": ["Charges from +1 to −1 were calculated, in a supercell of 128 atoms whose images lie 12.9 Å apart. There, at one mean-value k-point, away from Γ, VASP relaxed twelve defect structures with PBEsol, and then, with r²SCAN, the best at each charge that the defect held. A relaxation stops, often at its first step in the second functional, once it is predicted to gain under 4 meV more in the first or 8 meV in the second, and that gain is counted. One that runs out of steps may have up to 50 meV left. The size correction (after Kumagai and Oba) uses a static permittivity of 8 to 21 by axis. Of three sites it is on the one that is lowest at a charge of −1, by 0.34 and 0.95 eV in PBEsol. Its other charges were started only there, and on another site its levels may differ.", "Only the nearest neighbours are listed, so longer bonds may be left out.", "The remaining notes are on the crystal's structure and ground state.", "The gap in r²SCAN is typically 20 to 30% too narrow, by our tests."], "caution": "Some of these results are doubtful; see the notes after them.", "structure": {"cell": {"a": 7.291, "b": 10.697, "c": 5.988}, "sites": [["Mg", "4c", 0, 0.0574, 0.25], ["Te", "8d", 0.1347, 0.3455, 0.009], ["O", "4c", 0, 0.4372, 0.25], ["O", "8d", 0.1485, 0.066, 0.5504], ["O", "8d", 0.1897, 0.2051, 0.1832]], "relaxed_in": "r²SCAN", "starting_structure": "a measured one from the Crystallography Open Database"}, "values": {"host_band_gap_eV": 3.37, "stable_charges": [0, -1], "further_charges_may_be_stable": true, "transition_levels": [{"charges": "0/-1", "above_valence_band_eV": 0.36, "below_conduction_band_eV": 3.01}]}, "ground_state": {"method": "r²SCAN", "program": "our DFT code", "energy_above_hull_meV_per_atom": 10, "magnetic_order": "none"}, "notes_on_the_results": {"notes": ["VASP then ran HSE06 on three of the defect's structures and on the perfect cell, with the atoms held. Those are the states that were stable in r²SCAN or might become so, and the hybrid hasn't tested any other charge. The valence-band top is the perfect cell's highest level, moved by r²SCAN's step from its k-point to the true top, and the gap of 3.4 eV is HSE06's by our DFT code. These values leave out spin–orbit coupling, which narrows the ground state's gap by 0.05 eV.", "As the Fermi level rises through the gap, the defect's charge goes from 0 to −1. (0/−1) lies 0.36 eV above the valence-band top and 3.01 eV below the conduction-band bottom. No positive state was found to be stable in the gap (but no starting structure put a second hole into the first one's distortion).", "Counting from the valence-band top, the study from r²SCAN's energies, in the same gap, has (0/−1) at 0.57 eV. That study's energy at a charge of 0 isn't plain r²SCAN's, whose self-interaction tends to spread a carrier. The trapped hole's energy is taken from its orbital, as calculated in the same structure without that carrier.", "At a charge of −1, it has 2 Te at 1.98 Å, where O had 2 Te at 2.00 Å. At a charge of 0, with one unpaired electron and 43% of the atoms' spin on one N, it has 2 Te at 1.99 Å, where O had 2 Te at 2.00 Å.", "With self-interaction taken out, the study in r²SCAN traps a hole 0.57 eV from the valence-band top, at a charge of 0. Methods can differ by half an eV or more on such a carrier, even on one structure.", "HSE06 often makes so wide a gap too narrow, by a few tenths of an eV or, in the widest, by over 2 eV, so levels may lie further from one edge or both than is given, and one just inside the true gap may be missed."]}, "run_times": {"this_property": ["Our DFT code, r²SCAN single point (32 atoms, 24 k-points): 17 s on 4 vCPUs (AMD EPYC).", "Our DFT code, HSE06 single point with band energies (32 atoms, 24 k-points, bands at 1 k-point): 3.0 min on 16 vCPUs (AMD EPYC).", "Our DFT code, r²SCAN single point with band energies (32 atoms, 54 k-points, bands at 4 k-points): 11 s on 16 vCPUs (AMD EPYC).", "Our DFT code, r²SCAN DFPT Γ-point phonons, permittivity and Born charges with their ground state (32 atoms, 36 k-points, further k-points of its own for the field's response): 3.0 min on 16 vCPUs (Intel Xeon).", "pydefect, finite-size charge corrections, 15 runs: 2 to 4 s each on 4 vCPUs (AMD EPYC), summing to 42 s.", "Its runs, timed or not, include those on the perfect crystal, and the semilocal search for the defect's structures."]}}